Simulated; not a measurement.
{"formula": "Rb2CeAcTe4", "space_group": "P2/m", "property": "magnetic ground state among collinear orders", "method": {"name": "r²SCAN+rVV10", "program": "dft", "known_error": "On compounds of Ce, Yb and the actinides in our tests, it told rightly whether a magnet has a net moment or is an antiferromagnet in 29 of 41, and gave moments to 30 of 43 that have no magnetic order."}, "notes": ["The moments are spins alone, and a site's is that within a sphere whose radius is about 0.4 of its atom's shortest bond.", "The values with spin–orbit coupling rest on a further run, with no atom moved and the spins started along c. All the others leave it out. A small change in Ce's spin doesn't show that the coupling matters little.", "r²SCAN leaves the 4f electron of trivalent Ce at the Fermi level, which can make an insulator a metal. A partly filled 4f shell has several states in r²SCAN, and a calculation can end in one that is up to 0.1 eV per atom above the lowest.", "The moment on Ce is the spin alone, without the orbital moment, which opposes the spin and is usually larger."], "caution": "Some of these results are doubtful; see the notes after them.", "values": {"magnetic_order": "antiferromagnetic", "kind_of_order_is_decided_in_this_method": true, "net_moment_μB_per_formula_unit": 0.0, "site_moments_μB": {"Ce": [1.05, -1.05]}, "with_spin_orbit": {"sizes_of_spin_moments_μB": {"Ce": 1.04}}, "without_it_on_the_same_k_points": {"sizes_of_spin_moments_μB": {"Ce": 1.05}}, "list_of_orders": [{"order": "the ground state's order (spins opposed in all of the Ce–Ce pairs at 4.76 Å, none at 8.25 Å and all at 8.86 Å)", "energy_meV_per_magnetic_atom": -0.7}, {"order": "spins opposed in all of the Ce–Ce pairs at 4.76 Å, none at 8.25 Å and none at 8.86 Å", "energy_meV_per_magnetic_atom": -0.7}, {"order": "spins opposed in all of the Ce–Ce pairs at 4.76 Å, all at 8.25 Å and none at 8.86 Å", "energy_meV_per_magnetic_atom": -0.5}, {"order": "spins opposed in all of the Ce–Ce pairs at 4.76 Å, all at 8.25 Å and all at 8.86 Å", "energy_meV_per_magnetic_atom": -0.5}, {"order": "parallel spins", "energy_meV_per_magnetic_atom": 0}]}, "structure": {"cell": {"a": 8.248, "b": 4.762, "c": 8.864, "beta": 108.06}, "sites": [["Rb", "1a", 0, 0, 0], ["Rb", "1e", 0.5, 0.5, 0], ["Ce", "1f", 0, 0.5, 0.5], ["Ac", "1g", 0.5, 0, 0.5], ["Te", "2m", 0.2281, 0, 0.7097], ["Te", "2n", 0.253, 0.5, 0.2852]], "relaxed_in": "r²SCAN+rVV10", "starting_structure": "a calculated one from the Alexandria database"}, "ground_state": {"method": "r²SCAN+rVV10", "program": "dft", "energy_above_hull_meV_per_atom": 4}, "notes_on_the_results": {"notes": ["By their coarse meshes of k-points, the list's energies can be several meV off.", "The lowest orders that were compared lie within 1 meV per magnetic atom of each other, so in this method the crystal would order only below about 10 K, if at all, unless other pairs of spins couple more strongly.", "Spins are opposed in all of the Ce–Ce pairs at 4.76 Å. The spins form alternating (011) layers, 4.1 Å apart.", "This is the lowest state found from nine collinear starts. The list's distances and energies, per Ce, are from rougher runs with fewer k-points, on the structure relaxed from parallel spins. With the full k-points, and relaxed only where that promised a gain, this state lies 0.6 meV per Ce below parallel spins. Relaxing this order promised next to no gain, so its structure is the one to which the parallel start relaxed. The list leaves out further states, from −0.2 up.", "Beside the open 4f shell of trivalent Ce, the gap in r²SCAN+rVV10 usually opens at the 4f levels, and one of this size was typically a third of HSE06's in our tests."]}}